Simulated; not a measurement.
{"property": "migration barrier of a dopant or an impurity", "host": "In2O3", "host_structure": "bixbyite", "guest": "Si", "defect": "interstitial Si", "charge": 4, "unpaired_electrons": 0, "choice_of_charge": "A rough first look in r²SCAN tried the charges +4, +2 and 0, and set aside +2 and 0, for which it had no lowest form that held its carriers. This one was taken as the only one left. It needn't be the stable one at a given Fermi level.", "definition": "The highest point of the lowest path that was found on which the guest can travel without end in at least one direction, counted from the defect's lowest form (a form is a relaxed local minimum), at a fixed charge and spin. As for diffusion in equilibrium, the path needn't pass through that form, though a guest that starts there has to get out of it first. The guest may take a host atom's site while that atom stays beside it (within 3.3 Å for the lowest form, unless the path has a lower one, and about 4.7 Å on the way, or 0.3 Å more in the larger cell). It leaves out the energy to form the defect, and any trapping at others.", "method": "Plane-wave PAW DFT in our DFT code, on the host's r²SCAN lattice, with the supercell fixed and all atoms free. Forms were relaxed from many starts and joined by climbing-image elastic bands, in r²SCAN at 420 eV, in 80 sites with one mean-value k-point. The search then went on from its low forms and hops in 320 sites with one mean-value k-point. In all it took 149 relaxations and 132 bands in r²SCAN. r²SCAN's barrier is from single points on the deciding structures, at 520 eV with 2×2×2 k-points. HSE06's adds to each of those the change from r²SCAN to HSE06 in the 80-site cell, where both relaxed the forms and the bands. HSE06 had no search of its own. The barrier has no spin polarisation. Single points at 420 eV, with the searches' k-points, then tested the lowest form and the highest saddle against r²SCAN's triplet and, if that lay under 2.5 eV above, against a start with opposite spins. Warnings about magnetism can come from those. A charged cell has a uniform background, and no correction, which would nearly cancel in a barrier. There is no zero-point, thermal, spin–orbit or added dispersion term.", "known_errors": "Against measured barriers of interstitials, r²SCAN missed 13 in covalent semiconductors, mostly silicon, by 0.11 eV on average (at worst 0.75 too low); 5 of H, Li and He in TiO₂, SnO₂ and In₂O₃ by 0.42 eV on average (at worst 1.15 too low); and 10 loosely measured ones, most in nitrides, by 0.43 eV on average (at worst 1.15 too low). HSE06 did about as well. None was of a halogen or in HfO₂, ZrO₂ or Al₂O₃, and a measured barrier can include trapping or be along a harder direction. The search can miss a lower form or path. A second one, with other random starts and twice the effort, moved 3 of 97 barriers by over 0.1 eV. VASP, on the same structures, came within 0.02 eV of 18 r²SCAN barriers of closed-shell defects in hosts with a gap, on average, and 0.11 at worst.", "migration_barrier_eV": {"r2SCAN": 2.34, "HSE06": 2.52}, "r2SCAN_barrier_is_for_travel": "in all three dimensions", "directions": {"about": "These are r²SCAN's as relaxed, and those by extent count from form A. Directions and planes are in the conventional cell, and stand for their equivalents, which together may span more dimensions than one path does. All but the lowest had a lighter search, and so are upper bounds.", "r2SCAN_barriers_by_extent_of_travel_eV": {"in all three dimensions": 2.34}}, "path": {"about": "Structures and energies here are r²SCAN's as relaxed, before the final single points, and energies count from form A. A letter stands for all of a form's copies by symmetry, and a hop may be taken either way. Up to five of the lowest forms are listed, with those on the path. Other atoms than those named may lie well off their sites.", "forms": {"A": {"r2SCAN_energy_eV": 0.0, "is": "Si between the sites. Nearest to the guest are 4 O at 1.61 to 1.64 Å."}, "B": {"r2SCAN_energy_eV": 0.54, "is": "Si between the sites. Nearest to the guest are 4 O at 1.63 to 1.65 Å."}, "C": {"r2SCAN_energy_eV": 0.61, "is": "Si between the sites. Nearest to the guest are 4 O at 1.62 to 1.64 Å."}, "D": {"r2SCAN_energy_eV": 1.02, "is": "Si 0.9 Å from a site of In, with a displaced In atom 2.6 Å from it. Nearest to the guest are 4 O at 1.63 to 1.66 Å."}, "E": {"r2SCAN_energy_eV": 1.03, "is": "Si 0.9 Å from a site of In, with a displaced In atom 2.9 Å from it. Nearest to the guest are 4 O at 1.64 to 1.71 Å."}, "F": {"r2SCAN_energy_eV": 1.18, "is": "Si between the sites, with a displaced In atom 2.9 Å from it. Nearest to the guest are 5 O at 1.66 to 1.80 Å."}, "G": {"r2SCAN_energy_eV": 1.9, "is": "Si between the sites. Nearest to the guest are 4 O at 1.61 to 1.70 Å."}}, "hops": [{"hop": 1, "between": ["A", "G"], "largest_moves": "O by 0.9 Å, O by 0.8 Å and Si by 0.7 Å", "r2SCAN_energies_along_it_eV": [0.0, 0.36, 1.16, 1.94, 1.89]}, {"hop": 2, "between": ["F", "G"], "largest_moves": "In by 1.2 Å, O by 1.1 Å and Si by 0.8 Å", "r2SCAN_energies_along_it_eV": [1.18, 1.2, 1.56, 2.34, 2.17, 2.02, 1.89], "is_the_highest": true}, {"hop": 3, "between": ["B", "F"], "largest_moves": "O by 1.1 Å and Si by 0.4 Å", "r2SCAN_energies_along_it_eV": [0.54, 0.7, 1.3, 1.19, 1.18]}, {"hop": 4, "between": ["B", "B"], "largest_moves": "O by 1.2 Å, O by 1.2 Å and Si by 0.5 Å", "r2SCAN_energies_along_it_eV": [0.54, 0.68, 1.3, 1.22, 1.06, 0.62, 0.54]}], "a_sequence_of_hops_that_repeats": [1, 2, 3, 4, 3, 2, 1], "at_the_highest_saddle": "Nearest to the guest are 4 O at 1.65 to 1.74 Å."}, "r2SCAN_as_relaxed_by_sites_in_the_supercell_eV": {"80": 2.34, "320": 2.35, "80, for the larger cell's form and saddle": 2.49}, "structures": {"about": "The cells are the host's r²SCAN ones. The atoms are those within 4.5 Å of the guest, in Å from it, as r²SCAN relaxed them. The saddle needn't lie beside the lowest form.", "space_group": "Ia-3 (206)", "conventional_cell_ang": [[10.157, 0.0, 0.0], [0.0, 10.157, 0.0], [0.0, 0.0, 10.157]], "supercell_ang": [[-10.157, 10.157, 10.157], [10.157, -10.157, 10.157], [10.157, 10.157, -10.157]], "lowest_form": ["Si 0.00 0.00 0.00", "O 0.89 -0.92 -0.98", "O -0.89 -0.92 0.98", "O 1.01 0.93 0.91", "O -1.01 0.93 -0.91", "In 0.00 -2.80 0.00", "O -1.40 1.87 1.54", "O 1.41 1.87 -1.55", "In 0.00 2.81 0.00", "In -2.79 0.56 0.41", "In 2.79 0.56 -0.41", "In -0.13 0.62 2.82", "In 0.13 0.62 -2.82", "O 1.33 -3.21 1.60", "O -1.33 -3.21 -1.60", "O 1.29 -0.87 3.50", "O -1.28 -0.87 -3.50", "O 3.65 -0.42 1.19", "O -3.65 -0.42 -1.20", "In -2.26 -2.14 2.59", "In 2.26 -2.14 -2.59", "O -3.70 -0.95 1.59", "O -1.48 -3.67 1.24", "O 1.48 -3.67 -1.24", "O 3.70 -0.95 -1.60", "O -1.51 -0.53 3.85", "O 1.51 -0.53 -3.85", "In 2.85 -2.03 2.54", "In -2.85 -2.03 -2.54", "O 1.06 4.09 1.19", "O -1.06 4.09 -1.20", "O 1.03 1.94 3.91", "O -1.03 1.94 -3.92"], "highest_saddle": ["Si 0.00 0.00 0.00", "O -0.20 -1.12 -1.21", "O -0.18 1.24 1.09", "O 1.47 0.51 -0.67", "O -0.49 -1.16 1.20", "O -2.27 0.86 -0.86", "In -2.60 -0.68 0.73", "In 1.19 -0.17 2.65", "In 1.44 2.51 0.39", "In 1.03 -0.28 -2.77", "In 0.76 -2.89 0.30", "O 2.16 -1.64 1.32", "O 2.60 1.15 1.74", "O -0.13 3.45 -0.65", "O -0.56 1.07 -3.37", "In 3.59 -0.27 0.39", "O -2.96 -1.94 -0.82", "In -1.47 2.58 -2.19", "O -3.05 0.92 1.88", "In -1.52 -2.50 -2.34", "In -1.55 2.02 2.94", "O -0.09 0.75 3.96", "O -0.49 -3.92 -1.11", "O -0.16 -1.71 -3.87", "In -3.67 2.34 0.32", "O 2.64 3.42 -1.12", "O 2.26 1.21 -3.67"]}, "warnings_in_any_run_including_those_set_aside": {"cutoff_below_recommended": "The cutoff of 420 eV is below the recommended 500 eV.", "lost_moment": "An atom or the cell lost its initial magnetic moment.", "neb_end_point": "The last end point is at least 0.420 eV higher than another geometry on the same side of the energy maximum, so the barrier from this end point is underestimated."}, "run_times": ["a first look at one charge, with several r²SCAN relaxations side by side, in our DFT code (81 atoms): 250 s on 16 vCPUs (AMD EPYC).", "a stretch of the search, which is many r²SCAN relaxations and elastic bands, in our DFT code, 2 runs (81 atoms): 2,839 to 4,999 s each on 16 vCPUs (AMD EPYC).", "r²SCAN single point, in our DFT code, 2 runs (81 atoms): 18 s each on 16 vCPUs (AMD EPYC).", "a stretch of the search, which is many r²SCAN relaxations and elastic bands, in our DFT code, 3 runs (321 atoms): 2,635 to 6,771 s each on 32 vCPUs (AMD EPYC, Intel Xeon).", "r²SCAN single point, at the higher cutoff and on the finer mesh, in our DFT code, 5 runs (321 atoms): 532 to 1,148 s each on 16 vCPUs (AMD EPYC, Intel Xeon).", "relaxations in r²SCAN and then in HSE06, in our DFT code (81 atoms): 65 s on 16 vCPUs (AMD EPYC).", "elastic bands in r²SCAN and then in HSE06, with their ends' relaxations, in our DFT code, 4 runs (81 atoms): 287 to 337 s each on 16 vCPUs (AMD EPYC).", "HSE06 single point, in our DFT code (81 atoms): 62 s on 16 vCPUs (AMD EPYC).", "r²SCAN single points that test a closed shell against spin-polarised states, in our DFT code (321 atoms): 664 s on 32 vCPUs (AMD EPYC).", "r²SCAN and HSE06 single points that test a closed shell against spin-polarised states, in our DFT code, 2 runs (81 atoms): 179 to 213 s each on 16 vCPUs (AMD EPYC)."]}